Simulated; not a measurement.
{"formula": "Cu5Au4", "space_group": "P-1", "property": "relaxed structure and formation energy", "method": {"name": "r²SCAN", "program": "our DFT code", "known_error": "On alloys and other crystals with few anions or none in our tests, it missed measured formation enthalpies by 0.05 eV per atom and volumes by 1.5% on average. Its competing phases and elements may have used any of our builds. Put on one zero, their energies agreed within 0.13 meV per atom in nine of ten, but about one magnetic run in fifty ended in another state."}, "notes": ["A learned potential took the relaxation's first steps, and DFT finished it. No distortion of lower symmetry was looked for, except any that an order of spins or orbitals brings, so the crystal may be unstable against one.", "The values with spin–orbit coupling rest on a further run, with no atom moved. All the others leave it out. In our tests on six compounds, our DFT code and VASP differed by 0.01 eV per atom on average in the coupling's effect on the formation energy.", "The hull is built from a list of measured and predicted phases of these elements, in the same method. Most of those were relaxed by a learned potential and then loosely by DFT, which in a few left the potential's cell as it was.", "In our tests the cohesive energies of 22 transition metals missed by 0.4 eV per atom on average, and a compound carries its elements' errors in proportion.", "The states at the Fermi level are averaged over about 0.1 eV.", "A label such as Cu1 counts that element's sites, in the structure's order.", "The formation energy is relative to fcc Cu and fcc Au."], "structure": {"cell": {"a": 4.637, "b": 4.822, "c": 6.069, "alpha": 74.8, "beta": 83.36, "gamma": 81.81}, "sites": [["Cu", "1a", 0, 0, 0], ["Cu", "2i", 0.1106, 0.5605, 0.7874], ["Cu", "2i", 0.225, 0.1014, 0.5596], ["Au", "2i", 0.2995, 0.6663, 0.3511], ["Au", "2i", 0.4386, 0.2204, 0.1186]], "relaxed_in": "r²SCAN", "before_relaxation": {"source": "a calculated one from the Alexandria database", "space_group": "P-1", "cell": {"a": 4.663, "b": 4.87, "c": 6.243, "alpha": 73.86, "beta": 81.72, "gamma": 82.08}, "sites": [["Cu", "1a", 0, 0, 0], ["Cu", "2i", 0.1138, 0.557, 0.7887], ["Cu", "2i", 0.2262, 0.0944, 0.562], ["Au", "2i", 0.2991, 0.6605, 0.3517], ["Au", "2i", 0.4373, 0.2187, 0.1187]]}}, "values": {"formation_energy_eV_per_atom": -0.012, "energy_above_hull_meV_per_atom": 40, "cohesive_energy_eV_per_atom": 3.7, "band_gap_eV": 0.0, "states_at_fermi_level_per_eV_per_atom": 0.28, "unenhanced_sommerfeld_coefficient_mJ_per_K2_per_mol_of_atoms": 0.67, "density_g_per_cm3": 14.21, "volume_Å3_per_atom": 14.35, "magnetic_order": "none", "formation_energy_with_spin_orbit_eV_per_atom": -0.024, "band_gap_with_spin_orbit_eV": 0.0, "states_at_fermi_level_with_spin_orbit_per_eV_per_atom": 0.29, "dimensions_of_bonding": 3, "is_polar": false, "nearest_neighbours_Å": {"Cu–Au": 2.59, "Cu–Cu": 2.61}, "neighbours": {"Cu1": "6 Au (2 at 2.67, 2 at 2.70 and 2 at 2.76 Å) and 6 Cu (2 at 2.70, 2 at 2.72 and 2 at 2.76 Å) [cuboctahedron]", "Cu2": "6 Cu at 2.61 to 2.86 Å and 6 Au at 2.63 to 2.91 Å [cuboctahedron]", "Cu3": "6 Au at 2.59 to 2.78 Å and 6 Cu at 2.67 to 2.86 Å [cuboctahedron]", "Au1": "8 Cu at 2.59 to 2.91 Å and 4 Au at 2.78 to 2.91 Å [cuboctahedron]", "Au2": "7 Cu at 2.65 to 2.76 Å and 5 Au at 2.80 to 2.91 Å [cuboctahedron]"}, "lowest_mixture_of_other_formulas": [{"formula": "CuAu", "space_group": "P4/mmm", "share_of_atoms": 0.778, "formation_energy_eV_per_atom": -0.055, "structure_is_from": "the Materials Project"}, {"formula": "Cu3Au", "space_group": "Pm-3m", "share_of_atoms": 0.222, "formation_energy_eV_per_atom": -0.041, "structure_is_from": "the Materials Project"}], "energy_above_that_mixture_meV_per_atom": 40}, "notes_on_the_results": {"notes": ["Another structure of this formula, one from Alexandria in space group I4/mmm, lies 30 meV per atom below the crystal. That structure has a formation energy of −0.042 eV per atom and 14.3 Å³ per atom, and is listed with 9 atoms in its primitive cell. On its own mesh of k-points, that structure's gap is zero in r²SCAN.", "No lower state came from starting with parallel spins."]}, "run_times": {"relaxation_and_ground_state": ["The learned potential PET-MAD, first guess at the structure, which DFT may not use (9 atoms): 15 s on 4 vCPUs (AMD EPYC).", "Our DFT code, r²SCAN single point (9 atoms, 75 k-points, spin-polarised): 14 s on 4 vCPUs (AMD EPYC).", "Our DFT code, r²SCAN single point, 4 runs (9 atoms): from 11 s (280 k-points, light settings) to 23 s (280 k-points, spin-polarised, light settings) on 16 vCPUs, summing to 68 s.", "Our DFT code, r²SCAN relaxation, 2 runs (9 atoms): 28 s (300 k-points, 9 steps) and 80 s (720 k-points, 7 steps) on 16 vCPUs (Intel Xeon).", "Our DFT code, r²SCAN single point with band energies (9 atoms, 336 k-points, bands at 874 k-points): 36 s on 16 vCPUs (Intel Xeon).", "Our DFT code, r²SCAN single point with density of states (9 atoms, 160 k-points, 1,280-point k-mesh for the density of states): 17 s on 16 vCPUs (Intel Xeon).", "Our DFT code, r²SCAN+SOC single point with density of states (9 atoms, 160 k-points, 1,280-point k-mesh for the density of states): 53 s on 16 vCPUs (AMD EPYC).", "Together these used 77 vCPU-minutes."]}}